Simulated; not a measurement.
{"formula": "C12H16Br2", "space_group": "P2_1/c", "property": "effective masses", "method": {"name": "r²SCAN+rVV10 without spin–orbit coupling or phonons, as the bare bands' conductivity masses, averaged over each edge's carriers at 300 K", "program": "The DFT code and BoltzTraP2 26.3.1", "known_error": "We have no test on crystals of molecules, whose masses depend strongly on the functional, and whose real carriers often hop as small polarons."}, "notes": ["A carrier's mass is the harmonic mean over directions.", "The distance to the next band is the least at one k-point, among the states within 0.1 eV of the edge.", "Spin–orbit coupling splits a degenerate valence top, and can make the holes' density-of-states mass lighter.", "Values are capped at 50 mₑ. A heavier mass is only rough, and the interpolation's noise can make it far too light.", "Coordinates of k are in the reciprocal axes of the conventional cell.", "The remaining notes are on the crystal's structure and ground state.", "In a crystal of molecules, the gap in r²SCAN+rVV10 was typically 35 to 45% narrower than by G₀W₀ in our tests."], "values": {"electron_mass_mₑ": 0.83, "electron_masses_by_direction_mₑ": {"at 19° from [101]": 0.34, "along b": 1.6, "at 20° from [10−1]": "over 50"}, "electron_density_of_states_mass_mₑ": 2.8, "effective_density_of_conduction_states_at_300_K_per_cm3": 1.1e+20, "conduction_bottom_at": "zone-boundary point k = (0.5, 0, 0)", "distance_to_the_next_conduction_band_eV": 0.22, "hole_mass_mₑ": 2.7, "hole_masses_by_direction_mₑ": {"along b": 1.3, "at 2° from the normal to the bc plane": 3.4, "at 2° from c": "over 50"}, "hole_density_of_states_mass_mₑ": 4.6, "effective_density_of_valence_states_at_300_K_per_cm3": 2.5e+20, "valence_top_at": "zone-boundary point k = (0.5, 0.5, −0.5)", "distance_to_the_next_valence_band_eV": 0.0}, "structure": {"cell": {"a": 7.889, "b": 4.267, "c": 16.49, "beta": 94.16}, "sites": [["C", "4e", 0.0549, 0.0469, 0.4212], ["C", "4e", 0.0959, 0.6848, 0.0552], ["C", "4e", 0.1046, 0.0897, 0.3355], ["C", "4e", 0.1537, 0.6338, 0.9776], ["C", "4e", 0.1935, 0.6027, 0.6124], ["C", "4e", 0.3216, 0.73, 0.4579], ["H", "4e", -0.0077, 0.0927, 0.2928], ["H", "4e", 0.1172, 0.4897, 0.656], ["H", "4e", 0.1867, 0.5984, 0.8171], ["H", "4e", 0.1736, 0.3091, 0.3273], ["H", "4e", 0.267, 0.0725, 0.0828], ["H", "4e", 0.3123, 0.4779, 0.4458], ["H", "4e", 0.3719, 0.6598, 0.9052], ["H", "4e", 0.416, 0.7605, 0.509], ["Br", "4e", 0.3696, 0.6641, 0.1832]], "relaxed_in": "r²SCAN+rVV10", "starting_structure": "a measured one from the Crystallography Open Database"}, "ground_state": {"method": "r²SCAN+rVV10", "program": "dft", "energy_above_hull_meV_per_atom": 72, "magnetic_order": "none"}, "notes_on_the_results": {"notes": ["Electrons, whose edge lies at the zone-boundary point k = (0.5, 0, 0): 0.34 mₑ at 19° from [101], 1.57 along b and over 130 at 20° from [10−1], with a harmonic mean of 0.83. Their density-of-states mass, with all bands and valleys, is 2.75 mₑ. At the edge's own wavevector, the next band lies 0.52 eV higher. Among the states within 0.1 eV of the edge, that vertical distance falls to about 0.22 eV.", "Holes, whose edge lies at the zone-boundary point k = (0.5, 0.5, −0.5): 1.26 mₑ along b, 3.39 at 2° from the normal to the bc plane and 63 at 2° from c, with a harmonic mean of 2.72. Their density-of-states mass, with all bands and valleys, is 4.57 mₑ. Two bands meet at the edge, to within 5 meV.", "The remaining notes are on the crystal's structure and ground state.", "Its volume ends 6% smaller than in the measured structure from which it began. The calculation leaves out thermal and zero-point expansion."]}, "run_times": {"this_property": ["r²SCAN+rVV10 single point with band energies, 7 runs (60 atoms, 18 k-points): from 13 s (bands at 1 k-point) to 2.2 min (bands at 320 k-points) on 16 vCPUs (Intel Xeon), summing to 7.5 min.", "BoltzTraP2, band interpolation and Boltzmann transport (60 atoms, 6 bands, 744 irreducible k-points): 15 s on 4 vCPUs (AMD EPYC).", "Together these used 2.0 vCPU-hours."]}}